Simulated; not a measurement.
{"formula": "La12InGe5", "space_group": "Immm", "property": "relaxed structure and formation energy", "method": {"name": "r²SCAN", "program": "dft", "known_error": "On alloys and other crystals with few anions or none in our tests, it missed measured formation enthalpies by 0.05 eV per atom and volumes by 1.5% on average. Its competing phases and elements may have used any of our builds. Put on one zero, their energies agreed within 0.13 meV per atom in nine of ten, but about one magnetic run in fifty ended in another state."}, "notes": ["A learned potential took the relaxation's first steps, and DFT finished it. No distortion of lower symmetry was looked for, except any that an order of spins or orbitals brings, so the crystal may be unstable against one.", "The hull is built from a list of measured and predicted phases of these elements, in the same method. Most of those were relaxed by a learned potential and then loosely by DFT, which in a few left the potential's cell as it was.", "The states at the Fermi level are averaged over about 0.1 eV.", "A label such as La1 counts that element's sites, in the structure's order.", "The formation energy is relative to double hcp La, tetragonal In and diamond Ge.", "Our list of phases has no other structure of this formula, so none was compared."], "caution": "Some of these results are doubtful; see the notes after them.", "values": {"formation_energy_eV_per_atom": -0.651, "energy_above_hull_meV_per_atom": 74, "cohesive_energy_eV_per_atom": 4.48, "band_gap_eV": 0.0, "states_at_fermi_level_per_eV_per_atom": 0.83, "unenhanced_sommerfeld_coefficient_mJ_per_K2_per_mol_of_atoms": 1.96, "density_g_per_cm3": 6.29, "volume_Å3_per_atom": 31.44, "magnetic_order": "antiferromagnetic", "kind_of_order_is_decided_in_this_method": false, "net_moment_μB_per_formula_unit": 0.0, "dimensions_of_bonding": 3, "is_polar": false, "nearest_neighbours_Å": {"Ge–Ge": 2.53, "La–Ge": 3.07, "La–In": 3.5}, "neighbours": {"La1": "3 Ge (1 at 3.15, 1 at 3.28 and 1 at 3.54 Å), 1 In at 3.56 Å and 9 La at 3.68 to 4.09 Å", "La2": "3 Ge (1 at 3.07 and 2 at 3.14 Å), 1 In at 3.50 Å and 9 La at 3.68 to 3.99 Å", "La3": "4 Ge (2 at 3.24, 1 at 3.25 and 1 at 3.33 Å), 9 La at 3.70 to 3.99 Å and 1 In at 4.05 Å", "In": "12 La (4 at 3.50, 4 at 3.56 and 4 at 4.05 Å) [icosahedron]", "Ge1": "8 La (4 at 3.25 and 4 at 3.28 Å) [cube]", "Ge2 and Ge3": "1 Ge at 2.53 to 2.62 Å and 8 La at 3.07 to 3.54 Å"}, "lowest_mixture_of_other_formulas": [{"formula": "La7Ge3", "space_group": "P6_3mc", "share_of_atoms": 0.432, "formation_energy_eV_per_atom": -0.696, "structure_is_from": "Alexandria"}, {"formula": "La4Ge3", "space_group": "I-43d", "share_of_atoms": 0.346, "formation_energy_eV_per_atom": -0.974, "structure_is_by_analogy": true}, {"formula": "La3In", "space_group": "P6_3/mmc", "share_of_atoms": 0.222, "formation_energy_eV_per_atom": -0.392, "structure_is_by_analogy": true}], "energy_above_that_mixture_meV_per_atom": 74}, "structure": {"cell": {"a": 9.973, "b": 10.361, "c": 10.955}, "sites": [["La", "8l", 0, 0.1975, 0.2657], ["La", "8m", 0.2913, 0, 0.1787], ["La", "8n", 0.2337, 0.3197, 0], ["In", "2a", 0, 0, 0], ["Ge", "2c", 0.5, 0.5, 0], ["Ge", "4h", 0, 0.3738, 0.5], ["Ge", "4j", 0.5, 0, 0.3846]], "relaxed_in": "r²SCAN", "before_relaxation": {"source": "a calculated one from the Alexandria database", "space_group": "Immm", "cell": {"a": 10.048, "b": 10.336, "c": 10.848}, "sites": [["La", "8l", 0, 0.198, 0.2626], ["La", "8m", 0.2919, 0, 0.1774], ["La", "8n", 0.2325, 0.3217, 0], ["In", "2a", 0, 0, 0], ["Ge", "2c", 0.5, 0.5, 0], ["Ge", "4h", 0, 0.3707, 0.5], ["Ge", "4j", 0.5, 0, 0.3826]]}}, "notes_on_the_results": {"notes": ["The La₃In in the mixture lies 6 meV per atom below a measured form, which is in space group Pm-3m (COD 1538828).", "The magnetic order is undecided, since the lowest states are too close to rank with confidence. Only some starts reach its moments, and DFT often gives such a metal moments that the real one lacks, so this one's may not be real."]}, "run_times": {"relaxation_and_ground_state": ["The learned potential PET-MAD, first guess at the structure, which DFT may not use (18 atoms): 11 s on 4 vCPUs (AMD EPYC).", "r²SCAN single point, 2 runs (18 atoms): 19 s (72 k-points, light settings) and 47 s (16 k-points, spin-polarised) on 4 vCPUs (AMD EPYC).", "r²SCAN single point, 14 runs: from 18 s (18 atoms, 72 k-points, spin-polarised, light settings) to 2.2 min (18 atoms, 192 k-points, spin-polarised) on 16 vCPUs, summing to 11 min.", "r²SCAN relaxation, 3 runs (18 atoms): from 30 s (72 k-points, 6 steps) to 62 s (72 k-points, spin-polarised, 6 steps) on 16 vCPUs (AMD EPYC), summing to 2.2 min.", "r²SCAN single point with band energies (18 atoms, 192 k-points, bands at 90 k-points, spin-polarised): 3.6 min on 16 vCPUs (AMD EPYC).", "Together these used 4.7 vCPU-hours."]}}